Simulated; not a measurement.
{"step": "H in the O vacancy → the vacancy + H on a nearby anion, in a cell of charge +1", "site": "a vacancy of O", "place": "6.2 Å into the amorphous Al₂O₃ from interface 1, monolayer MoS₂ under amorphous Al₂O₃", "stack": "amorphous Al₂O₃ on monolayer MoS₂", "series": ["the reactions of one O vacancy (at O147, a vacancy of O) in a stack of amorphous Al₂O₃ on monolayer MoS₂, by the reagent", "the step H in the O vacancy → the vacancy + H on a nearby anion, in a cell of charge +1, at the O vacancy of amorphous Al₂O₃ in a stack of amorphous Al₂O₃ on monolayer MoS₂, by its depth at interface 1, monolayer MoS₂ under amorphous Al₂O₃"], "model": "The clean cell has 210 atoms and is 12.7 × 11.0 Å in the plane. It repeats 6 Å of monolayer MoS₂ and 13 Å of amorphous Al₂O₃, with no vacuum. The periodic stack alternates unstrained monolayer MoS₂ with amorphous Al₂O₃, whose outermost O atoms are 11 Å apart, across van der Waals gaps. The oxide's faces have 2.9 hydroxyl groups per nm². The oxide was melted and quenched alone, between flat walls, on the learned potential NEP89, and then annealed on the learned potential PET-MAD, while a restraint kept the film from polarising along the normal. This one was chosen from 8 that r²SCAN+rVV10 relaxed, by their energies, gaps, built-in fields and odd coordinations. r²SCAN+rVV10 aged it by keeping whichever of 168 local disturbances lowered it, and relaxed its atoms and its period. It is one model of many possible local structures. The disorder of so small a cell leaves a built-in field of about 0.4 V/nm in the film, in HSE06, which shifts its levels with depth.", "method": "Plane-wave PAW DFT in our DFT code, with waves that fade out about a cutoff of 510 eV and end at 561, the one k-point (¼, ¼, ¼) and 0.01 eV of Gaussian smearing. A model of springs sketched routes for this step, with its possible partners and the sides from which they meet. A learned potential followed those, and proposed 4 routes. The meta-GGA r²SCAN took a single point at each one's top, and relaxed the ends of the lowest 2, with all atoms free in a fixed lattice. It ran a climbing-image nudged elastic band of five inner images on 1 of them. The screened hybrid HSE06 then relaxed that route's ends and band again. The values in the double range-separated hybrid HISS are single points on HSE06's structures. In this stack r²SCAN has rVV10 and HSE06 has D3(BJ), and the others have no dispersion. A charge's periodic images are removed by this study's own solution of Komsa and Pasquarello's model for layered dielectrics. A band edge is the bulk's in the same functional, lined up by the potential in its layer. In the model that corrects for periodic images, the sheet has its bulk crystal's permittivities over one layer's spacing, and a further 0.6 Å of vacuum, with smoothed edges, parts it from the insulator on each side. That width was fitted to the far atoms' potentials in 58 charged states of such stacks with glasses, and in five with h-BN. Every functional's start, top and end were solved with a search for lower electronic states. This is one step at one site of one model, and another mechanism can be lower. The energies have no vibrations, tunnelling or temperature.", "known_errors": "Against 10 measured activation energies of H₂'s reaction with dangling bonds and of the H's loss, with zero-point terms, HSE06 was 0.35 eV off on average (16% of their size). That missed our marks, but beat predicting no change between like cases. The others' mean misses were: HISS 0.36 eV (17%), r²SCAN 0.39 eV (18%). At the Si and Ge of a channel, its barriers counted from H₂ in the gas were on average 0.33 eV too low (21%), and its energies to free an H atom 0.48 eV too high (18%). Some of the measured barriers count from H₂ dissolved in the oxide, which could move that first error by 0.1 eV (6%) either way. Those are all in Si, SiGe, SiC or SiO₂, and no other material's, passivant's or step's energy was checked. In 162 cases drawn at random, a wider search from another seed found a top over 0.1 eV lower in r²SCAN for 11, by up to 1.05 eV (65% of its barrier). In 124 cases, VASP's r²SCAN barrier on the same structures differed by 0.01 eV on average (0.9%).", "notes": ["In HSE06 an atom over 5 Å away moves by over 0.4 Å between the ends, so the energies may include a change in the stack itself.", "The two paths differ in whether Al49–O129, Al58–O141 and Al99–O135 change, so some of the functionals' spread may come from that."], "conventions": "The reaction energy is the end's less the start's. Each is this route's own local minimum, with the reactants or the products side by side, and their lowest form can lie well under it. Atoms keep their numbers in the clean stack, but for added ones and the site's own H, which follow those, and z runs across the layers. Each near atom is given in one periodic image, so a bond may cross the cell's edge. An IAO charge is an atom's charge in our DFT code's intrinsic atomic orbitals. This thin cell's gap is wider than the bulk's, so it can hold a carrier on atoms that it would leave in a thick layer.", "bonds_in_HSE06": {"broken": ["Al49–O129", "Al58–O141", "Al75–H211", "Al99–O135"], "formed": ["O182–H211"]}, "barrier_eV": {"HSE06": 3.06, "HISS": 3.35, "r²SCAN": 3.05}, "reverse_barrier_eV": {"HSE06": 0.85, "HISS": 0.89, "r²SCAN": 0.77}, "reaction_energy_eV": {"HSE06": 2.21, "HISS": 2.46, "r²SCAN": 2.28}, "agreement_of_the_functionals": {"spread_of_the_barrier": "0.30 eV, or 10% of HSE06's barrier", "all_give_the_reaction_energy_one_sign": true}, "paths": {"HSE06": {"distance_along_it_angstrom": [0.0, 0.86, 1.71, 2.65, 3.31, 3.99, 4.57], "uncorrected_energy_eV": [0.0, 0.04, 0.65, 3.04, 2.47, 2.22, 2.19], "lengths_angstrom": {"Al49–O129": [2.13, 2.35, 2.4, 2.42, 2.42, 2.45, 2.45], "Al58–O141": [2.09, 2.09, 2.1, 2.11, 2.12, 2.31, 2.82], "Al75–H211": [1.71, 1.71, 1.74, 2.21, 2.67, 3.08, 3.09], "Al76–H211": [2.35, 2.31, 1.99, 1.93, 2.24, 2.48, 2.49], "Al99–O135": [2.08, 2.61, 2.7, 2.72, 2.72, 2.8, 2.8], "O182–H211": [2.78, 2.75, 2.19, 1.2, 0.98, 0.99, 0.99]}}, "r²SCAN": {"distance_along_it_angstrom": [0.0, 0.64, 1.34, 2.01, 2.5, 3.02, 3.47], "uncorrected_energy_eV": [0.0, 0.17, 1.34, 3.03, 2.65, 2.31, 2.27], "lengths_angstrom": {"Al75–H211": [1.72, 1.73, 1.87, 2.26, 2.6, 2.97, 3.1], "Al76–H211": [2.34, 2.08, 1.93, 1.94, 2.17, 2.42, 2.5], "O182–H211": [2.79, 2.5, 1.93, 1.19, 1.0, 0.99, 0.99]}}}, "hydrogen's_vibrations_in_r²SCAN": {"moving_atoms_with_all_others_held": ["H211"], "harmonic_modes_per_cm": {"start": [820, 911, 1445], "top": ["1161i", 1109, 1401], "end": [987, 1088, 3162]}, "zero_point_energy_to_add_eV": {"barrier": {"H": -0.041, "D": -0.029}, "reverse_barrier": {"H": -0.169, "D": -0.12}, "reaction_energy": {"H": 0.128, "D": 0.09}}}, "rates": {"about": "Estimates as (kT/h) exp(−barrier/kT), with any zero-point term above, and with no entropy or tunnelling. They are for atoms that already lie as at that end, so the supply of a reactant isn't in them. A barrier under 0.15 eV has none, nor has a path with no top between its ends, or an end that is held or that lies over a dip. The isotope ratio is from the harmonic partition functions of the modes above. An error of 0.1 eV is a factor of 18 at 125 °C, and of 6 at 400 °C.", "forward at 125 °C": {"log10_per_second": {"HSE06": -25.3, "HISS": -29.0, "r²SCAN": -25.2}, "spread_in_decades": 3.8, "rate_over_that_with_D_for_every_moving_H": 1.6}, "forward at 400 °C": {"log10_per_second": {"HSE06": -9.5, "HISS": -11.6, "r²SCAN": -9.4}, "spread_in_decades": 2.2, "rate_over_that_with_D_for_every_moving_H": 1.5}, "reverse at 125 °C": {"log10_per_second": {"HSE06": 4.3, "HISS": 3.8, "r²SCAN": 5.3}, "spread_in_decades": 1.5, "rate_over_that_with_D_for_every_moving_H": 4.4}, "reverse at 400 °C": {"log10_per_second": {"HSE06": 8.0, "HISS": 7.7, "r²SCAN": 8.6}, "spread_in_decades": 0.9, "rate_over_that_with_D_for_every_moving_H": 2.5}}, "electrons_in_HSE06": {"gap of monolayer MoS₂, eV": 2.12, "start": {"iao_charges": {"H211": -0.27, "Al75": 1.23, "Al79": 1.31, "Al76": 1.34, "O182": -0.89}}, "top": {"iao_charges": {"H211": 0.24, "Al75": 0.96, "Al79": 1.27, "Al76": 1.19, "O182": -0.8}, "localised orbitals over the valence edge of monolayer MoS₂": [{"eV": 0.93, "spin": "both", "filling": 1.0, "largest_shares": {"H211": 0.26, "Al75": 0.18, "O182": 0.1, "Al76": 0.07}}]}, "end": {"iao_charges": {"H211": 0.41, "Al75": 1.01, "Al79": 1.12, "Al76": 1.09, "O182": -0.73}, "localised orbitals over the valence edge of monolayer MoS₂": [{"eV": 1.0, "spin": "both", "filling": 1.0, "largest_shares": {"Al75": 0.24, "Al76": 0.19, "Al79": 0.15, "O150": 0.06}}]}}, "ends_in_HSE06": {"start": [{"atom": "H211", "bonds_angstrom": {"Al75": 1.713}}, {"atom": "Al75", "bonds_angstrom": {"H211": 1.713, "O181": 1.785, "O145": 1.835, "O117": 1.858, "O133": 2.105}}, {"atom": "Al79", "bonds_angstrom": {"O148": 1.774, "O150": 1.787, "O112": 1.791, "O128": 1.826}, "bond_angles_degrees": [89.8, 91.7, 103.1, 107.6, 109.7, 141.6]}, {"atom": "Al76", "bonds_angstrom": {"O140": 1.778, "O159": 1.808, "O182": 1.81, "O150": 1.865}, "bond_angles_degrees": [88.5, 93.1, 101.4, 105.7, 120.2, 150.5]}, {"atom": "O182", "bonds_angstrom": {"Al76": 1.81, "Al87": 1.811, "Al63": 1.835}, "bond_angles_degrees": [110.3, 113.2, 135.0]}], "end": [{"atom": "H211", "bonds_angstrom": {"O182": 0.986}}, {"atom": "Al75", "bonds_angstrom": {"O181": 1.823, "O145": 1.901, "O117": 1.925, "O133": 2.093}, "bond_angles_degrees": [78.0, 83.8, 87.2, 90.2, 117.0, 159.4]}, {"atom": "Al79", "bonds_angstrom": {"O150": 1.805, "O148": 1.808, "O112": 1.826, "O128": 1.922}, "bond_angles_degrees": [85.3, 85.9, 99.2, 103.1, 107.8, 149.0]}, {"atom": "Al76", "bonds_angstrom": {"O140": 1.809, "O159": 1.836, "O150": 1.848, "O182": 2.129}, "bond_angles_degrees": [86.5, 91.6, 94.8, 99.1, 110.3, 168.1]}, {"atom": "O182", "bonds_angstrom": {"H211": 0.986, "Al87": 1.884, "Al63": 1.934, "Al76": 2.129}, "bond_angles_degrees": [99.3, 100.3, 107.1, 114.2, 114.7, 117.9]}]}, "near_atoms_in_HSE06_angstrom": {"start": {"H211": [0.34, -0.66, 1.43], "O182": [0.55, 0.85, -0.89], "Al76": [1.88, -0.22, -0.29], "Al75": [-1.03, 0.06, 2.17], "Al87": [-0.45, 2.17, -0.17], "O140": [1.4, -1.79, -0.97], "O181": [-0.95, 1.73, 1.54], "O117": [-2.35, -0.26, 0.91], "O115": [-1.39, -1.9, -1.06], "Al60": [0.01, -2.8, -0.25], "Al63": [0.48, 0.8, -2.72], "O119": [-2.18, 1.9, -0.8], "O135": [0.94, 3.13, 0.41], "O195": [-1.26, -2.89, 1.12], "O150": [2.82, -1.01, 1.12], "O152": [-0.94, 0.03, -3.25], "Al90": [-1.26, -1.57, -2.76], "O159": [3.42, 0.56, -0.81], "Al79": [1.79, -2.01, 2.19], "O127": [1.92, -0.19, -3.04], "O148": [1.08, -3.34, 1.25], "Al88": [1.92, -1.96, -2.7], "O133": [0.13, 0.67, 3.82], "O168": [0.78, 2.54, -3.14], "O129": [-0.85, 3.85, -1.19], "O112": [0.72, -1.9, 3.62], "Al49": [-2.89, 3.35, -1.56], "Al99": [0.28, 4.97, -0.3], "O141": [4.09, -3.92, 6.82], "Al58": [5.42, -4.66, 5.39]}, "top, those over 0.1 Å from the start": {"H211": [0.0, 0.0, 0.0], "O182": [0.38, 0.73, -0.87], "Al76": [1.91, -0.25, -0.12], "Al75": [-0.97, 0.0, 1.99], "Al87": [-0.37, 2.28, -0.14], "Al60": [0.02, -2.65, -0.23], "O135": [1.28, 2.82, 0.38], "O195": [-1.25, -2.77, 1.14], "O150": [2.92, -1.09, 1.16], "O129": [-0.7, 3.89, -1.01], "Al99": [0.23, 5.24, -0.29]}, "end, those over 0.1 Å from the start": {"H211": [-0.44, 0.04, -0.96], "O182": [0.26, 0.73, -1.03], "Al76": [1.84, -0.26, -0.01], "Al75": [-0.86, 0.04, 2.1], "Al87": [-0.4, 2.26, -0.15], "O115": [-1.36, -1.72, -1.11], "Al60": [0.02, -2.67, -0.26], "Al63": [0.46, 0.81, -2.95], "O135": [1.27, 2.72, 0.35], "O150": [2.95, -1.17, 1.16], "O152": [-1.0, 0.05, -3.38], "Al90": [-1.3, -1.55, -2.86], "O159": [3.26, 0.62, -0.76], "Al79": [1.65, -1.95, 2.14], "O129": [-0.69, 3.86, -1.05], "O112": [0.58, -1.93, 3.61], "Al49": [-3.01, 3.32, -1.61], "Al99": [0.23, 5.22, -0.34], "O141": [3.76, -3.79, 7.17], "Al58": [5.57, -4.75, 5.23]}}, "other_routes_in_r²SCAN": ["Its end relaxed to the start's bonds, or most of the way."], "run_times": ["r²SCAN relaxation in our DFT code (210 atoms): 71 s on 16 vCPUs (AMD EPYC).", "r²SCAN single point with a search for lower states in our DFT code, 4 runs (210 atoms): 210 to 770 s each on 16 vCPUs (AMD EPYC, Intel Xeon, Intel Xeon 6975P-C).", "sketches of the reaction's routes from a model of springs: 5 s on 2 vCPUs (AMD EPYC).", "searches for saddles and their ends with a learned potential, and not DFT (210 atoms): 39 s on one shared H100.", "r²SCAN single point in our DFT code, 4 runs (210 atoms): 54 to 63 s each on 16 vCPUs (Intel Xeon, Intel Xeon 6975P-C).", "r²SCAN relaxation of a reaction's end in our DFT code, 4 runs (210 atoms): 102 to 397 s each on 16 vCPUs (AMD EPYC, Intel Xeon).", "r²SCAN elastic band in our DFT code (210 atoms): 1,933 s on 16 vCPUs (Intel Xeon).", "HSE06 relaxation in our DFT code (210 atoms): 489 s on 16 vCPUs (AMD EPYC).", "HSE06 single point with a search for lower states in our DFT code (210 atoms): 40 s on one H200.", "HSE06 relaxation of a reaction's end in our DFT code, 2 runs (210 atoms): 548 to 605 s each on 16 vCPUs (Intel Xeon).", "HSE06 elastic band in our DFT code (210 atoms): 2,913 s on 16 vCPUs (AMD EPYC).", "HSE06 single point with a search for lower states in our DFT code, 3 runs (210 atoms): 1,336 to 2,571 s each on 16 vCPUs (AMD EPYC, Intel Xeon, Intel Xeon Platinum 8488C).", "HISS single point with a search for lower states in our DFT code, 3 runs (210 atoms): 1,298 to 1,650 s each on 16 vCPUs (AMD EPYC, Intel Xeon).", "HISS single point with a search for lower states in our DFT code (210 atoms): 93 s on one H200.", "r²SCAN displacements of hydrogen in our DFT code, 3 runs (210 atoms): 173 to 250 s each on 16 vCPUs (Intel Xeon)."]}